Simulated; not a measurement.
{"formula": "NaBrO2·3H2O", "space_group": "P-1", "property": "Seebeck coefficient against doping and temperature", "of": {"carriers": "electrons"}, "method": {"name": "Boltzmann equation at a constant relaxation time, on HSE06's bands with spin–orbit coupling, as our own script fitted them to its levels and r²SCAN's", "program": "The DFT code and BoltzTraP2 26.3.1", "known_error": "In our only tests with gaps over 1 eV in r²SCAN, on three oxides and TiCoSb, whose gaps reach 2.2 eV, it fell short of all 14 measured coefficients, typically by a third. Our checks add no k-points between the lines that a note describes, so a value can occasionally be off by several times what they show, above all where many bands cross near an edge, as in a supercell."}, "notes": ["Each mass is that of one parabolic band with as many electrons and the same conductivity or Seebeck coefficient.", "While one sign of carrier conducts, the coefficient depends on how the relaxation time changes with energy, and not on its length. The second set of values has scattering in proportion to the density of states, which in doped crystals missed measurements by more, nearly always falling short, and sometimes had the wrong sign.", "The highest power factor is sought among the dopings of 10¹⁷ to 10²¹ per cm³ that give the coefficient the carriers' own sign, and leave the Fermi level within 0.5 eV of the gap.", "Doping only moves the Fermi level in the static crystal's bands, which is crude at 10²¹ per cm³. Phonon drag and polarons are left out, and whether the crystal can be so doped or so heated isn't calculated.", "The remaining notes are on the crystal's structure and ground state.", "The gap in r²SCAN+rVV10 is typically 20 to 30% too narrow, by our tests."], "caution": "Some of these results are doubtful; see the notes after them.", "values": {"net_doping_per_cm3": [1e+18, 1e+19, 1e+20, 1e+21], "seebeck_coefficient_microvolt_per_K": {"300 K": [-637, -438, -242, -68], "600 K": [-706, -507, -310, -123], "900 K": [-746, -547, -349, -157]}, "seebeck_coefficient_with_scattering_by_density_of_states_microvolt_per_K": {"300 K": [-619, -421, -225, -56], "600 K": [-686, -488, -290, -104], "900 K": [-728, -530, -332, -143]}, "seebeck_coefficient_by_axis_microvolt_per_K": {"best conducting": {"300 K": [-639, -441, -244, -70], "600 K": [-708, -510, -312, -125], "900 K": [-748, -550, -352, -159]}, "second": {"300 K": [-614, -416, -217, -30], "600 K": [-668, -469, -271, -81], "900 K": [-702, -503, -305, -111]}, "third": {"300 K": [null, null, null, null], "600 K": [null, null, null, null], "900 K": [null, null, null, null]}}, "conductivity_over_relaxation_time_1e18_per_ohm_m_s": {"300 K": [0.02, 0.2, 2.0, 18], "600 K": [0.018, 0.18, 1.8, 17], "900 K": [0.018, 0.17, 1.7, 17]}, "conductivity_over_relaxation_time_by_axis_1e18_per_ohm_m_s": {"best conducting": {"300 K": [0.054, 0.54, 5.4, 51], "600 K": [0.052, 0.52, 5.2, 50], "900 K": [0.05, 0.5, 5.0, 48]}, "second": {"300 K": [0.0045, 0.045, 0.44, 2.7], "600 K": [0.0033, 0.033, 0.32, 2.3], "900 K": [0.0026, 0.026, 0.25, 2.0]}, "third": {"300 K": [null, null, null, null], "600 K": [null, null, null, null], "900 K": [null, null, null, null]}}, "fermi_level_above_the_conduction_band_bottom_eV": {"300 K": [-0.13, -0.07, -0.01, 0.11], "600 K": [-0.31, -0.19, -0.07, 0.1], "900 K": [-0.51, -0.33, -0.15, 0.08]}, "conductivity_mass_in_electron_masses": {"300 K": [1.4, 1.4, 1.4, 1.6], "600 K": [1.5, 1.5, 1.5, 1.6], "900 K": [1.6, 1.6, 1.6, 1.7]}, "seebeck_mass_in_electron_masses": {"300 K": [3.0, 3.0, 2.9, 2.3], "600 K": [2.6, 2.6, 2.6, 2.3], "900 K": [2.4, 2.4, 2.3, 2.2]}, "highest_power_factor_over_relaxation_time_1e10_W_per_m_K2_s": {"300 K": 13, "600 K": 28, "900 K": 41}, "doping_at_that_power_factor_per_cm3": {"300 K": 3e+20, "600 K": 6e+20, "900 K": 9e+20}, "seebeck_coefficient_at_that_power_factor_microvolt_per_K": {"300 K": -162, "600 K": -163, "900 K": -169}, "gap_of_these_bands_eV": 3.86}, "structure": {"cell": {"a": 5.262, "b": 6.392, "c": 8.77, "alpha": 72.18, "beta": 86.57, "gamma": 69.93}, "sites": [["Na", "2i", 0.2313, 0.0455, 0.0993], ["H", "2i", 0.0929, 0.9233, 0.6491], ["H", "2i", 0.1197, 0.8264, 0.4326], ["H", "2i", 0.2009, 0.1712, 0.7613], ["H", "2i", 0.2412, 0.5947, 0.0635], ["H", "2i", 0.3036, 0.3721, 0.7611], ["H", "2i", 0.3646, 0.7283, 0.9167], ["Br", "2i", 0.3728, 0.3376, 0.3804], ["O", "2i", 0.0097, 0.9259, 0.3336], ["O", "2i", 0.2181, 0.7523, 0.99], ["O", "2i", 0.3005, 0.6521, 0.6168], ["O", "2i", 0.3184, 0.2116, 0.8216], ["O", "2i", 0.3235, 0.3185, 0.1934]], "relaxed_in": "r²SCAN+rVV10", "starting_structure": "a calculated one from the Materials Project"}, "ground_state": {"method": "r²SCAN+rVV10", "program": "dft", "energy_above_hull_meV_per_atom": 70, "magnetic_order": "none"}, "notes_on_the_results": {"notes": ["The bands are r²SCAN's, corrected by a fit to HSE06's own levels at 40 k-points. Near the edges the fit misses a point that is left out of it by about 1 meV, on average.", "The bands have a gap of 3.86 eV, against a gap of 2.63 eV in r²SCAN with spin–orbit coupling.", "Within 0.3 eV of their bottom, the conduction bands have minima at the zone-boundary point k = (0.5, 0, −0.5) (one valley) and at the zone-boundary point k = (0.5, 0.5, 0) (one valley, 0.17 eV higher). Here k is in the reciprocal axes of the conventional cell. Valleys with a barrier of under 15 meV between them count as one. Where two bands cross, the interpolation can make the crossing look like a valley.", "The sums count the calculated bands' states within 1.2 eV of the band edges, with BoltzTraP2's limit on the Fermi function's argument (fd._FD_XMAX) set to 60. For the second set, our script finds the mean squared velocity at each energy in bins of 0.005 meV, on up to eight randomly shifted k-meshes.", "BoltzTraP2 interpolated the bands from 1,684 k-points that symmetry leaves distinct, and misses further points near the edges by about 1 meV. The crystal's lattice planes lie up to 8.3 Å apart, so each k-point near a band edge was put on a line of 16 across the zone, at right angles to those planes. As a check, the sums were repeated with lines of half as many, and with a Fourier series that is smoother from one line to the next, each time with other random shifts. That changes the given tables of Seebeck coefficients and conductivities by 4% or less, with a coefficient's size taken as at least 86 μV/K and at most 500. The values along an axis are null wherever it conducts under 2% as well as the best, since the fit's errors of a few meV can exceed the bands' own dispersion along it.", "The values without an axis are for grains of all orientations side by side. In so low a symmetry the axes are the conductivity's principal ones, which are found anew at each doping and temperature. It can conduct under 5% as well along the second and along the third as it does at best, so the coefficient there is of little use."]}, "run_times": {"this_property": ["r²SCAN single point, 2 runs (26 atoms): 5 s (48 k-points) and 11 s (160 k-points) on 16 vCPUs (AMD EPYC).", "r²SCAN single point with band energies, 3 runs (26 atoms, 48 k-points): from 8 s (bands at 44 k-points) to 13 s (bands at 155 k-points) on 16 vCPUs (AMD EPYC), summing to 29 s.", "r²SCAN+SOC single point with band energies, 4 runs (26 atoms, 48 k-points): from 28 s (bands at 10 k-points) to 67 s (bands at 139 k-points) on 16 vCPUs (Intel Xeon), summing to 3.2 min.", "Gaussian-process model of a hybrid's correction to the bands, 3 runs: 2 s each on 4 vCPUs (Intel Xeon), summing to 6 s.", "HSE06+SOC single point with band energies, 2 runs (26 atoms, 18 k-points, light settings): 2.2 min (bands at 18 k-points) and 2.2 min (bands at 12 k-points) on 16 vCPUs (Intel Xeon).", "r²SCAN+SOC single point with band energies, 10 runs (26 atoms, 48 k-points): from 24 s to 3.0 min (both of those: bands at 137 k-points) on 16 vCPUs (Intel Xeon), summing to 12 min.", "BoltzTraP2, band interpolation and Boltzmann transport, 3 runs (26 atoms, 5 bands): from 15 s (844 irreducible k-points) to 37 s (1,684 irreducible k-points) on 4 vCPUs (AMD EPYC), summing to 83 s.", "BoltzTraP2, band interpolation and search for valleys (26 atoms, 5 bands, 319 irreducible k-points): 3 s on 4 vCPUs (AMD EPYC).", "Together these used 5.5 vCPU-hours."]}}